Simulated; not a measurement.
{"formula": "K3PuI6", "space_group": "P2_1/c", "property": "magnetic ground state among collinear orders", "method": {"name": "r²SCAN+U (U = 1 eV on Pu)", "program": "dft", "known_error": "Our tests don't give its error for the magnetic order of a compound of Np or Pu, and it can choose the wrong order, or give one to a crystal that really has none."}, "notes": ["The moments are spins alone, and a site's is that within a sphere whose radius is about 0.4 of its atom's shortest bond.", "The values with spin–orbit coupling rest on a further run, with no atom moved and the spins started along c. All the others leave it out. A small change in an actinide's spin doesn't show that the coupling matters little.", "The moments on plutonium are the spins alone, without the orbital moment, which opposes the spin and is usually as large or larger. The real moments on plutonium, and their order, may be quite different, or they may vanish. With five 5f electrons plutonium's real moment is about 1 μB at most, and with six it is zero, so a larger spin here doesn't mean a larger real moment.", "With spin–orbit coupling a gap in r²SCAN+U is usually too narrow, so it needn't be nearer the real one than the gap without."], "caution": "Some of these results are doubtful; see the notes after them.", "values": {"magnetic_order": "ferromagnetic", "kind_of_order_is_decided_in_this_method": false, "net_moment_μB_per_formula_unit": 5.0, "magnetisation_T": 0.13, "site_moments_μB": {"Pu": 4.93}, "with_spin_orbit": {"sizes_of_spin_moments_μB": {"Pu": 4.76}, "net_spin_moment_μB_per_formula_unit": 4.86}, "without_it_on_the_same_k_points": {"sizes_of_spin_moments_μB": {"Pu": 4.93}, "net_spin_moment_μB_per_formula_unit": 5.0}}, "structure": {"cell": {"a": 8.213, "b": 9.113, "c": 14.587, "beta": 123.36}, "sites": [["K", "2a", 0, 0, 0], ["K", "4e", 0.2055, 0.0997, 0.7483], ["Pu", "2d", 0.5, 0, 0.5], ["I", "4e", 0.1236, 0.1731, 0.4349], ["I", "4e", 0.2718, 0.7038, 0.4274], ["I", "4e", 0.4077, 0.0508, 0.2649]], "relaxed_in": "r²SCAN+U (U = 1 eV on Pu)", "starting_structure": "a calculated one from the Alexandria database"}, "ground_state": {"method": "r²SCAN+U", "program": "dft", "energy_above_hull_meV_per_atom": 6}, "notes_on_the_results": {"notes": ["The magnetic order is undecided, since the lowest states are too close to rank with confidence. One of them has opposed spins and no net moment, and the values are for another. The spins lie 8.2 Å or more apart and hardly couple, so they would be paramagnetic at all but the lowest temperatures.", "This is the lowest state found from six collinear starts. With the full k-points, and relaxed only where that promised a gain, the best other state, in which the share of Pu–Pu pairs that are opposed is none at 8.21 Å and all at 8.60 Å, lies within 0.1 meV per Pu of it. An order that turns over less often, as with two layers up and two down, or unevenly, as with one spin in four, lies closer to parallel spins, at 0.0 meV per Pu with the full k-points, but isn't counted as the best other state. The gap depends on the order: in r²SCAN+U and on the same k-points, another state, with opposed spins and no net moment, has a gap that is 0.07 eV wider.", "The electrons with a U may settle in several states, and this is the lowest that a search found in this cell.", "The ground state's band edges weren't searched for again with spin–orbit coupling, so its gap with that may be too wide."]}}